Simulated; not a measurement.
{"formula": "SrZnBi2", "space_group": "I4/mmm", "property": "electron–phonon coupling and superconductivity", "method": {"name": "Harmonic phonons and their coupling to the electrons by linear response in PBEsol, with spin–orbit coupling, and then the isotropic Eliashberg equations, with an assumed μ* of 0.13, the conventional value (arXiv:cond-mat/9604124), which we take at the phonons' root mean square energy", "program": "dft", "known_error": "In our tests on 11 heavy superconductors it gave 0.4 to 3.4 times the measured transition temperatures, and typically 0.8 times."}, "notes": ["The mesh of phonons stands for a supercell 19 Å wide. The electrons' smearing of 0.4 eV, with which the phonons were calculated, can hide a weak charge-density wave. For the sums over the Fermi surface, the phonons and their coupling were interpolated onto a much denser mesh.", "A transition temperature of zero means that none was found down to 0.1 K.", "Our own script gets the gap at 0 K, which is Δ and not 2Δ, from the isotropic transition by Mitrović's fit, the coherence length from that gap, and the penetration depth from λ and the plasma energy, as means over directions for a crystal without defects.", "It's in PBEsol since we don't run r²SCAN's linear response with spin–orbit coupling."], "caution": "Some of these results are doubtful; see the notes after them.", "structure": {"cell": {"a": 4.539, "c": 22.73}, "sites": [["Sr", "4e", 0, 0, 0.1188], ["Zn", "4d", 0, 0.5, 0.25], ["Bi", "4c", 0, 0.5, 0], ["Bi", "4e", 0, 0, 0.3258]], "relaxed_in": "r²SCAN+rVV10", "starting_structure": "a calculated one from the Materials Project"}, "values": {"electron_phonon_coupling_lambda": 0.4, "lambda_by_the_element_that_moves": {"Sr": 0.07, "Zn": 0.06, "Bi": 0.28}, "three_lowest_branches_share_of_lambda_percent": 26, "most_strongly_coupled_share_of_the_zone_that_gives_half_of_lambda_percent": 35, "superconducting_temperature_K": 0.12, "superconducting_temperature_at_other_mu_star_K": {"0.10": 0.28, "0.16": 0}, "superconducting_temperature_anisotropic_K": 0.16, "superconducting_temperature_by_mcmillans_formula_K": 0.15, "superconducting_temperature_by_allen_and_dynes_formula_K": 0.15, "superconducting_gap_meV": 0.018, "london_penetration_depth_nm": 130, "coherence_length_nm": 2900, "sommerfeld_coefficient_with_phonon_enhancement_mJ_per_K2_per_mol_of_formula_units": 3.5, "states_of_both_spins_at_fermi_level_per_eV_per_atom": 0.26, "plasma_energy_eV": 1.7, "root_mean_square_fermi_speed_1e6_m_per_s": 0.35, "coupling_weighted_logarithmic_mean_phonon_energy_meV": 6.3, "coupling_weighted_root_mean_square_phonon_energy_meV": 8.5, "lambda_times_mean_square_phonon_energy_meV2": 29, "phonon_energy_below_which_half_of_lambda_lies_meV": 6.9, "highest_phonon_energy_meV": 19}, "ground_state": {"method": "r²SCAN+rVV10", "program": "dft", "energy_above_hull_meV_per_atom": 18, "magnetic_order": "none"}, "notes_on_the_results": {"notes": ["A separate calculation in r²SCAN, without spin–orbit coupling, found an imaginary harmonic phonon, of 3.3i meV. So the crystal may distort, or its softest phonons may depend much on the method or the meshes, and these values may be well off.", "The values aren't for the structure given, but for the one to which it relaxes again in PBEsol without dispersion forces or spin–orbit coupling, where its volume is 3.0% smaller and its cell's proportions change by 4%.", "The anisotropic transition temperature is from equations that let the gap vary over the Fermi surface, and follow the density of states away from the Fermi level. At a quarter of that temperature, the middle 90% of the states at the Fermi level have gaps of 0.013 to 0.032 meV, a spread of 90% of their mean. With a transition under 1 K, that spread is unsure, and isn't among the values.", "With an eighth of the points on the mesh for the Fermi surface, λ comes out 1% lower, and the transition within 0.1 K. The full mesh's density of states is within 3% of the converged one. There were 2 runs, in which the phonons' mesh, the k-points and the Fermi surface's mesh stood for supercells of the following widths. At 14, 27 and 82 Å, the softest phonons depended much on their interpolation, and λ was 0.50. The run at 19, 39 and 117 Å gave this result. The phonons were calculated directly at none of the wavevectors that would double the primitive cell, so an instability there could be missed.", "The remaining notes are on the crystal's structure and ground state.", "Spin–orbit coupling takes the ground state's density of states at the Fermi level from 0.16 to 0.19 per eV per atom."]}, "run_times": {"this_property": ["PBEsol single point, 2 runs (8 atoms): 5 s (49 k-points) and 12 s (512 k-points) on 4 vCPUs (AMD EPYC).", "PBEsol relaxation (8 atoms, 243 k-points, 6 steps): 18 s on 4 vCPUs (AMD EPYC).", "PBEsol+SOC DFPT electron–phonon coupling with its ground state, Boltzmann resistivity and Eliashberg equations, 2 runs (8 atoms): 55 min (200 k-points, 25-point q-mesh, 5,400-point fine k- and q-mesh) and 2.7 h (72 k-points, 9-point q-mesh, 1,944-point fine k- and q-mesh) on 60 vCPUs (Intel Xeon).", "Together these used 215 vCPU-hours."]}}